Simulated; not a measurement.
{"formula": "LiNbIrIn", "space_group": "F-43m", "property": "refractive index and optical absorption", "method": {"name": "r²SCAN by independent particles, moved to HSE06's gap, without excitons, local fields, phonons or spin–orbit coupling", "program": "dft", "known_error": "In our tests on 54 crystals with direct gaps over 1.2 eV, it missed the refractive index measured below the gap by 3% on average, while Abbe numbers were about a quarter too high, and absorption near the edge was often only half the measured."}, "notes": ["If p, d or f levels of Ir form a band edge, spin–orbit coupling mixes them, which can brighten a weak or forbidden transition, though not one that parity forbids.", "The onsets share the error of HSE06's gap. In our tests on nine compounds of Pd, Pt or Ir without moments, none an oxide, fluoride or chloride, HSE06 missed the measured gap by 0.3 eV on average, either way.", "The remaining notes are on the crystal's structure and ground state.", "In an intermetallic compound, boride, carbide or silicide of a transition metal, the gap in r²SCAN can be too wide as well as too narrow."], "caution": "Some of these results are doubtful; see the notes after them.", "structure": {"cell": {"a": 6.331}, "sites": [["Li", "4a", 0, 0, 0], ["Nb", "4c", 0.25, 0.25, 0.25], ["Ir", "4b", 0.5, 0.5, 0.5], ["In", "4d", 0.75, 0.75, 0.75]], "relaxed_in": "r²SCAN", "starting_structure": "a calculated one from the Open Quantum Materials Database"}, "values": {"refractive_index_at_long_wavelengths": 4.55, "electronic_permittivity": 20.7, "refractive_index_at_589_nm": 6.81, "abbe_number": null, "onset_of_direct_absorption_at_1_per_μm_eV": 1.61, "onset_above_band_gap_eV": 0.51, "onset_of_direct_absorption_at_10_per_μm_eV": 1.83, "direct_absorption_at_589_nm_per_μm": 74, "efficiency_of_an_ideal_solar_cell_0.5_μm_thick_by_direct_absorption_percent": 18.2}, "ground_state": {"method": "r²SCAN", "program": "dft", "energy_above_hull_meV_per_atom": 0, "magnetic_order": "none"}, "notes_on_the_results": {"notes": ["Every transition is moved up by 0.30 eV, which makes the least direct gap 1.60 eV, as in HSE06. The band gap in HSE06 is 1.09 eV, and without phonons nothing is absorbed between the two.", "The transition across r²SCAN's least direct gap, at W, is weak: its Kane energy 2|p|²/m is 0.46 eV, as a mean over polarisations. The first transition at that point whose mean Kane energy is 1 eV or more lies 0.28 eV higher.", "Up to 9 eV, the mean ε₂, smoothed by 0.1 eV, has peaks of 43 at 2.2 eV, 18 at 5.1 eV and 8.0 at 7.0 eV.", "Light of 589 nm lies above the direct gap, so the index there is the real part of a complex one, which we haven't tested and which can change fast with the wavelength. The index doesn't rise from 656 nm to 486, where it is 7.27 and 4.41, so it has no Abbe number.", "Sunlight (AM1.5G) offers 44.3 mA/cm² above the band gap of 1.09 eV, of which a film 500 nm thick on a mirror, with no reflection at its front, absorbs 25.1 by direct transitions. With only the radiative loss of a perfect absorber with that gap, a film's efficiency would be 18.2%. With so indirect a gap a real film also absorbs with a phonon's help, as silicon does, and could be far more efficient.", "Spin–orbit coupling, which is left out, narrows the least direct gap by 0.09 eV, and may move the onsets by as much."]}, "run_times": {"this_property": ["HSE06 single point with band energies (4 atoms, 6×6×6 k-mesh, bands at 2 k-points): 12 s on 16 vCPUs (Intel Xeon).", "r²SCAN single point with independent-particle optics (4 atoms, 8×8×8 k-mesh, 47 bands, k·p interpolation between the k-points): 16 s on 4 vCPUs (Intel Xeon).", "r²SCAN single point with independent-particle optics (4 atoms, 8×8×8 k-mesh, 1 k-point for the optics, 17 empty bands): 8 s on 4 vCPUs (Intel Xeon).", "Together these used 4.8 vCPU-minutes."]}}